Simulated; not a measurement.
{"formula": "Gd5Pt2In4", "space_group": "Pbam", "property": "electric field gradients and quadrupole couplings", "method": {"name": "r²SCAN", "program": "dft", "known_error": "These runs use the DFT code's usual PAW data, as the ground state did."}, "notes": ["The gradients are for atoms at rest. Vzz is the tensor's principal value of largest size. A coupling is the size of eQVzz/h, for the isotope's tabulated quadrupole moment Q (Stone, IAEA, INDC(NDS)-0833, 2021). A site's number counts its element's sites in the structure's order.", "Spin–orbit coupling is left out, which can move the gradients at and beside Gd, Pt and In. In our tests it moved some heavy elements' by next to nothing, and Bi's in Bi₂Se₃ by over half.", "The gradient at Gd1, Gd2 and Gd3 is less sure than the known error says: in our tests on three metals, Gd's was 0.4 to 1.6 times the measured one.", "We haven't compared a gradient at Pt with measurement, so the known error doesn't cover it.", "The gradients are those of the magnetic state, whose order, uneven filling of the orbitals or slight distortion can give a site a gradient or an asymmetry that the structure's symmetry forbids. Where it makes a site's atoms differ, the largest is given. An NQR line leaves out the hyperfine field of that order, which would split it.", "The remaining notes are on the crystal's structure and ground state.", "r²SCAN can choose the wrong magnetic order in a metal."], "caution": "Some of these results are doubtful; see the notes after them.", "structure": {"cell": {"a": 8.1, "b": 18.402, "c": 3.671}, "sites": [["Gd", "2a", 0, 0, 0], ["Gd", "4g", 0.1224, 0.4174, 0], ["Gd", "4g", 0.2472, 0.2225, 0], ["Pt", "4h", 0.0261, 0.3047, 0.5], ["In", "4h", 0.0675, 0.8505, 0.5], ["In", "4h", 0.2086, 0.57, 0.5]], "relaxed_in": "r²SCAN", "starting_structure": "a calculated one from the Open Quantum Materials Database"}, "values": {"sites": {"Gd1": {"Vzz_1e21_V_per_m2": 5.85, "asymmetry": 0.86, "isotope": "155Gd", "quadrupole_coupling_size_MHz": 180, "highest_NQR_line_MHz": 100}, "Gd2": {"Vzz_1e21_V_per_m2": 5.68, "asymmetry": 0.15, "isotope": "155Gd", "quadrupole_coupling_size_MHz": 175, "highest_NQR_line_MHz": 87.6}, "Gd3": {"Vzz_1e21_V_per_m2": 13.5, "asymmetry": 0.08, "isotope": "155Gd", "quadrupole_coupling_size_MHz": 415, "highest_NQR_line_MHz": 208}, "Pt": {"Vzz_1e21_V_per_m2": 37.0, "asymmetry": 0.45, "Vzz_axis": "along c"}, "In1": {"Vzz_1e21_V_per_m2": -9.51, "asymmetry": 0.44, "isotope": "115In", "quadrupole_coupling_size_MHz": 178, "highest_NQR_line_MHz": 29.1}, "In2": {"Vzz_1e21_V_per_m2": -8.61, "asymmetry": 0.6, "isotope": "115In", "quadrupole_coupling_size_MHz": 161, "highest_NQR_line_MHz": 26.0}}}, "ground_state": {"method": "r²SCAN", "program": "dft", "energy_above_hull_meV_per_atom": 0, "magnetic_order": "ferrimagnetic", "kind_of_order_is_decided_in_this_method": false}, "notes_on_the_results": {"notes": ["By Löwdin's projections in the DFT code, Pt's d orbitals hold 8.97 electrons, and dxy + dx²−y² − (dxz + dyz)/2 − dz² is −0.01, with z along the axis of Vzz. These counts move charge from anions to cations, so they compare only between sites with like neighbours, and to about 0.03 electron. A positive imbalance makes Vzz more positive, but uneven p orbitals, which aren't counted, often outweigh it.", "The gradient at Pt is what is left of large parts that cancel.", "At Gd1, Gd2, Gd3, In1 and In2, a coarser mesh of k-points may change the gradient by up to a quarter, or by 0.04 × 10²¹ V/m² where it is small.", "Where the asymmetry is near 1, Vzz's sign and axis say little.", "The remaining notes are on the crystal's structure and ground state.", "The magnetic order is undecided, since the lowest states are too close to rank with confidence."]}, "run_times": {"this_property": ["r²SCAN single point with electric field gradients (22 atoms, 360 k-points, spin-polarised): 8.7 min on 16 vCPUs (Intel Xeon).", "r²SCAN single point with electric field gradients on a coarser k-mesh as a check (22 atoms, 180 k-points, spin-polarised): 4.8 min on 16 vCPUs (Intel Xeon).", "r²SCAN single point (22 atoms, 160 k-points, spin-polarised): 3.5 min on 16 vCPUs (AMD EPYC).", "Together these used 4.5 vCPU-hours."]}}